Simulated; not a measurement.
{"formula": "TiCoNiCu", "space_group": "F-43m", "property": "magnetocrystalline anisotropy and orbital moments", "method": {"name": "r²SCAN with spin–orbit coupling, in the projected form, by second variation, summed by tetrahedra", "program": "dft", "known_error": "On 20 ferromagnetic metals in our tests, given their measured structures and orders, it had the measured easy direction for 16 and the anisotropy constant within a factor of two for 10, but another order can reverse its sign. r²SCAN has no unique form for spins that can tilt. On 60 random magnets with small cells, in the DFT code but with smearing, older PAW data and coarser k-meshes, the spin–orbit part in its multicollinear form, which we trust less, differed from the projected form's by a median of 21%, and had the other sign for 6. In the projected form, second variation came within 10% of self-consistent runs for 56 of the 58 of those that had both."}, "notes": ["The anisotropy is for 0 K, and includes the dipolar energy. We haven't tested the orbital moments against measurements.", "The remaining notes are on the crystal's structure and ground state.", "r²SCAN puts the magnetic metals Cr, Fe and Co too low in energy beside many of their compounds, so one that has been made can seem unstable, most of all where that element is among its competing phases.", "r²SCAN can give a metal moments that are too large, or that the real one lacks, and can choose the wrong order."], "caution": "The crystal's structure or ground state is in some doubt; see the notes after the results.", "structure": {"cell": {"a": 5.759}, "sites": [["Ti", "4a", 0, 0, 0], ["Co", "4c", 0.25, 0.25, 0.25], ["Ni", "4d", 0.75, 0.75, 0.75], ["Cu", "4b", 0.5, 0.5, 0.5]], "relaxed_in": "r²SCAN", "starting_structure": "a calculated one from the Alexandria database"}, "values": {"anisotropy_constant_MJ_per_m3": -0.42, "anisotropy_energy_meV_per_magnetic_atom": -0.12, "easy_plane_at_right_angles_to": "c", "direction_is_clear_of_the_k_point_error": true, "orbital_moments_μB": {"spins along c": {"Co": 0.046, "Ni": 0.027}, "spins along a": {"Co": 0.045, "Ni": 0.02}}}, "ground_state": {"method": "r²SCAN", "program": "dft", "energy_above_hull_meV_per_atom": 83, "magnetic_order": "antiferromagnetic"}, "notes_on_the_results": {"notes": ["In the calculated order, spins are opposed in 2/3 of the Co–Co pairs at 4.07 Å and in none at 5.76 Å. The real crystal's pattern can be another.", "Spin–orbit coupling is added to the collinear state by second variation. In r²SCAN the spin moments within atomic spheres are Co ±1.33, Ni ±0.38 μB. The magnetic atoms are taken to be those of Co.", "The spins lie in the plane at right angles to c. Along c they cost 0.125 meV per magnetic atom more, so K = −0.42 MJ/m³, to within about 0.02 from the k-points and how they are summed. The order has less symmetry than the crystal, and this is for the domain whose spins are reversed by the shortest step along [011] and kept by that along [110].", "In meV per magnetic atom, the energy along a less that along c is made of −0.111 from spin–orbit coupling in second variation with smearing, +0.000 from removing the smearing and −0.014 from the dipolar fields between the atoms (without a sample's shape). Half the change in each element's spin–orbit energy is Ti −0.009, Co −0.086, Ni −0.027, Cu +0.014. That splits what two elements cause together equally between them, and would add up to the first part if second order were exact.", "Orbital moments are means over a site's atoms, projected on orthogonalised (Löwdin) atomic orbitals, in second variation, and positive where parallel to the atom's spin.", "The dipolar part is summed over the spin density of the run without spin–orbit coupling. It leaves out each atom's field on itself, taking an atom to be all the points that lie nearest to it. With touching spheres as the atoms, it would be −0.013 meV per magnetic atom, in place of −0.014.", "In its projected form, r²SCAN sees the spin density only along the direction that is being tested, so a tilt of the spins away from that direction has no exchange field.", "The finest k-mesh has 4,536 points. The directions' energies are summed on it by tetrahedra, which have no smearing but converge more slowly with the k-mesh. The density, the spin and orbital moments and the elements' shares have a Gaussian smearing of 0.1 eV. The PAW data and the cutoff, of 561 eV, are the defaults of the DFT code.", "The remaining notes are on the crystal's structure and ground state.", "In its magnetic order, a distortion strains the crystal by up to 3.0%, which is averaged out in the structure that is given."]}, "run_times": {"this_property": ["r²SCAN single point (8 atoms, 567 k-points, spin-polarised): 32 s on 4 vCPUs (Intel Xeon).", "NumPy and SciPy, dipolar sum over the spin density: 3 s on 4 vCPUs (Intel Xeon).", "r²SCAN single point with force-theorem magnetic anisotropy, continued from the converged state (8 atoms, 567 k-points, 4,536-point k-mesh for the non-self-consistent bands, spin-polarised): 8.9 min on 4 vCPUs (Intel Xeon).", "Together these used 38 vCPU-minutes."]}}